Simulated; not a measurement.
{"material": "amorphous SiO₂/largely crystalline HfO₂ with an oxide layer of 75% Li and 25% Mo", "family": "dipole layers between amorphous silica and largely crystalline hafnia", "design": {"dopant": "Mo", "codopant": "Li", "share": 75}, "added_cations_1e14_per_cm2": {"Li": 5.44, "Mo": 1.81}, "method": "Learned potentials made this structure. NEP89 quenched the two films, and PET-MAD relaxed them, and then, with every mass set to 25 u, melted the middle of the stack at 5000 K, held it at 3200 K for 4.5 ps, cooled it to 1400 K in 9 ps and then to 100 K, and relaxed it. r²SCAN at 500 eV (PAW, Γ point, dipole correction) then relaxed it for up to 12 steps, towards 0.12 eV/Å. Atoms tagged 0 stayed where the potentials put them, and those tagged 2 moved as one body. The undoped stacks' and crystalline oxides' values were calculated beforehand in the DFT code, with the same PAW files. A threshold shift is the vacuum step of a blank, which is the same stack with a layer of HfO₂, less this stack's.", "check_against_measurements": "This method missed its check: for six elements, differences between mean shifts were 0.32 V off, where 0.25 was allowed and predicting no change gives 0.44. That supports a large change's direction, and not its size. The other quantities are unchecked. No measured shift was compared for Li. No measured shift was compared for Mo.", "limits": "There is no silicon channel, gate metal or fixed charge, and the layer was put at the interface by hand. The potentials have no explicit long-range electrostatics. PET-MAD's energies favour large dipoles more than r²SCAN's do, so it probably exaggerates differences between layers. The slab's free faces can set its gap. The melt's height is fixed by an assumed volume for each oxide, which the added thickness mostly repeats.", "note": "This is one small glass. Its step scatters from glass to glass by 0.6 to 1.2 V, depending on the layer, so only the mean of many is a prediction. A state's shares are as the DFT code divides it among the atoms, and another division would give other shares.", "zero_of_the_shifts": "The blank only adds HfO₂ to HfO₂, which should shift nothing, yet its vacuum step lies 0.26 ± 0.05 V from that of the stack with no layer, for an unknown cause. So the zero of these shifts is unsure by about that much, and those from the blank were mostly more negative than the measured ones.", "threshold_shift_of_all_cells_V": {"mean": -0.818, "standard_error": 0.082, "cells": 128, "mean_from_the_stack_with_no_layer": -0.553}, "r2SCAN": {"vacuum_step_hafnia_less_silica_eV": -1.661, "slab_gap_eV": 2.499, "highest_filled_state_shares": {"Si": 0.01, "O": 0.91, "Hf": 0.05, "Li": 0.03, "Mo": 0.0}, "lowest_empty_state_shares": {"Si": 0.0, "O": 0.4, "Hf": 0.03, "Li": 0.01, "Mo": 0.56}, "threshold_shift_V": 0.152, "largest_force_left_eV_per_angstrom": 0.1, "dopants": {"Li": {"effective_coordination_number": 3.14, "oxygen_bond_angstrom": 1.956, "share_of_its_oxygens_on_Si": 0.41, "share_of_its_oxygens_on_Hf": 0.59}, "Mo": {"effective_coordination_number": 3.89, "oxygen_bond_angstrom": 1.774, "share_of_its_oxygens_on_Si": 0.0, "share_of_its_oxygens_on_Hf": 0.57}}, "Si_O_Si_bridges": 45, "oxygens_on_one_Si": 6, "O_O_bonds": 0}, "structure_from_the_learned_potentials": {"cell_angstrom": [10.5, 10.5, 28.0], "elements": "Si O O O O O O Si O Si O O Si O Si Si O O O O O O O Si O Si Si Si O Si O O Si O Si O O O Si Si O O O O O O Si Si O O O O O O Si Si O O O O O Si Si O O O O Si O Si O Si O Hf Hf O Hf Hf Hf O O Hf Hf O O Hf Hf O Hf O O O O O O O Hf O Hf Hf O O O Hf O O O O O O Hf O O Hf O O O Hf O O O Hf O O O Hf O Hf O O O O O O O Hf Hf O Hf Hf O O O O Li Li Li Li Mo O Mo O O O O O Li O O Li O", "tags": "00010101010100010110011010101001110000010110100111100011001011001011111012222121222122121121212221111221221122111111122222211221112121211221211111111111111111111", "positions_angstrom": [[4.192, 7.309, 6.159], [10.113, 2.678, 6.835], [5.676, 0.878, 5.037], [4.481, 4.631, 11.892], [7.445, 2.252, 6.542], [4.876, 7.107, 12.757], [2.158, 2.069, 6.313], [5.912, 7.943, 11.82], [2.629, 6.923, 5.931], [0.437, 2.736, 11.816], [1.363, 6.406, 8.259], [2.396, 5.248, 10.39], [7.486, 5.762, 8.493], [6.693, 7.176, 8.38], [5.198, 10.013, 5.856], [8.503, 0.308, 9.657], [8.448, 8.192, 6.292], [7.783, 5.044, 9.921], [9.902, 7.358, 12.59], [10.499, 6.681, 5.892], [5.989, 3.708, 5.169], [3.875, 3.214, 9.84], [1.401, 7.533, 10.867], [3.377, 1.341, 7.109], [0.795, 9.526, 12.424], [1.363, 6.176, 6.632], [10.074, 10.484, 12.067], [5.959, 2.256, 5.919], [8.639, 9.977, 12.655], [1.162, 3.162, 6.995], [6.44, 9.789, 6.877], [8.713, 5.099, 12.402], [1.227, 6.234, 9.887], [9.882, 0.076, 10.46], [8.837, 1.728, 7.139], [5.156, 6.067, 5.799], [8.263, 9.516, 8.695], [6.666, 4.734, 7.539], [5.213, 7.354, 8.997], [9.103, 4.734, 10.844], [4.788, 8.552, 5.253], [3.863, 2.187, 15.958], [4.796, 5.838, 9.537], [4.737, 2.256, 7.019], [7.275, 0.524, 10.712], [1.644, 3.34, 8.55], [6.424, 5.077, 5.945], [7.171, 0.087, 12.272], [5.841, 10.111, 17.028], [0.933, 3.883, 12.771], [9.644, 3.211, 10.897], [8.926, 6.031, 7.81], [8.643, 1.626, 8.747], [3.774, 10.405, 6.525], [4.726, 5.504, 13.251], [8.521, 6.631, 12.97], [4.245, 7.67, 7.756], [7.83, 5.786, 5.444], [5.324, 8.235, 10.331], [1.404, 4.589, 6.308], [1.813, 7.484, 13.647], [0.909, 7.907, 12.397], [8.938, 6.659, 6.299], [8.978, 0.225, 6.527], [10.387, 1.448, 12.69], [2.813, 1.052, 8.606], [10.274, 5.646, 10.23], [2.498, 2.384, 9.535], [1.629, 2.112, 10.856], [3.924, 4.755, 10.375], [7.354, 7.25, 11.995], [8.029, 9.513, 7.085], [4.28, 9.871, 19.226], [9.542, 1.651, 22.536], [4.295, 9.484, 21.436], [0.796, 8.046, 22.96], [6.044, 1.649, 22.537], [4.123, 3.31, 17.723], [9.542, 6.9, 22.535], [9.273, 9.041, 17.054], [2.544, 8.368, 21.143], [7.792, 9.487, 21.439], [2.544, 6.897, 22.533], [4.272, 4.561, 19.326], [0.79, 5.605, 22.902], [0.794, 4.234, 21.434], [9.447, 5.239, 18.778], [7.788, 5.607, 22.909], [2.449, 0.254, 18.712], [2.745, 2.144, 18.501], [7.795, 2.8, 22.963], [8.26, 6.647, 18.146], [6.044, 3.12, 21.147], [0.8, 9.682, 19.321], [7.795, 8.049, 22.963], [4.293, 8.046, 22.961], [7.792, 4.237, 21.437], [5.98, 5.007, 14.072], [8.018, 7.734, 16.224], [6.199, 0.319, 18.836], [6.188, 7.307, 17.061], [2.544, 3.117, 21.142], [4.292, 2.796, 22.961], [4.33, 8.436, 17.257], [7.789, 0.358, 22.911], [9.532, 0.398, 20.952], [2.932, 1.647, 13.592], [9.292, 3.884, 17.363], [0.796, 2.796, 22.96], [2.539, 0.393, 20.951], [2.71, 5.947, 18.754], [7.142, 9.006, 15.014], [2.961, 4.855, 17.064], [7.462, 3.052, 17.541], [0.346, 0.911, 17.478], [0.633, 5.662, 15.653], [4.732, 10.373, 14.639], [0.794, 9.484, 21.435], [9.542, 8.372, 21.148], [6.039, 0.397, 20.951], [0.79, 0.355, 22.904], [4.294, 4.235, 21.434], [2.54, 5.643, 20.95], [7.69, 9.481, 19.361], [4.49, 7.09, 18.88], [6.044, 6.898, 22.536], [6.038, 5.646, 20.949], [6.203, 5.982, 18.705], [3.072, 10.173, 16.878], [5.961, 4.584, 17.284], [4.294, 0.355, 22.907], [8.914, 0.715, 15.289], [6.045, 8.371, 21.148], [8.09, 1.227, 18.224], [9.531, 5.647, 20.95], [6.764, 0.428, 15.276], [9.442, 10.191, 18.609], [9.543, 3.122, 21.148], [2.544, 1.648, 22.534], [2.311, 6.529, 15.341], [4.293, 5.604, 22.906], [0.505, 2.734, 15.383], [7.668, 4.372, 19.339], [2.412, 7.438, 17.429], [6.712, 3.287, 14.042], [5.542, 5.742, 15.752], [0.756, 4.163, 16.683], [5.224, 8.5, 14.266], [3.281, 0.799, 15.038], [6.777, 1.205, 13.361], [0.076, 1.103, 15.7], [4.15, 7.624, 15.504], [1.394, 0.098, 14.997], [8.355, 6.622, 14.579], [6.89, 2.394, 15.798], [6.022, 9.432, 12.438], [10.499, 4.737, 14.128], [3.395, 5.256, 14.169], [0.9, 4.967, 19.137], [2.623, 3.68, 13.364], [5.704, 2.206, 18.44]]}, "structure_after_r2SCAN": {"cell_angstrom": [10.5, 10.5, 28.0], "elements": "Si O O O O O O Si O Si O O Si O Si Si O O O O O O O Si O Si Si Si O Si O O Si O Si O O O Si Si O O O O O O Si Si O O O O O O Si Si O O O O O Si Si O O O O Si O Si O Si O Hf Hf O Hf Hf Hf O O Hf Hf O O Hf Hf O Hf O O O O O O O Hf O Hf Hf O O O Hf O O O O O O Hf O O Hf O O O Hf O O O Hf O O O Hf O Hf O O O O O O O Hf Hf O Hf Hf O O O O Li Li Li Li Mo O Mo O O O O O Li O O Li O", "tags": "00010101010100010110011010101001110000010110100111100011001011001011111012222121222122121121212221111221221122111111122222211221112121211221211111111111111111111", "positions_angstrom": [[4.192, 7.309, 6.159], [10.113, 2.678, 6.835], [5.676, 0.878, 5.037], [4.4, 4.698, 11.927], [7.445, 2.252, 6.542], [4.845, 7.232, 12.659], [2.158, 2.069, 6.313], [5.908, 8.063, 11.762], [2.629, 6.923, 5.931], [0.444, 2.83, 11.795], [1.363, 6.406, 8.259], [2.373, 5.3, 10.392], [7.486, 5.762, 8.493], [6.693, 7.176, 8.38], [5.198, 10.013, 5.856], [8.496, 0.312, 9.648], [8.448, 8.192, 6.292], [7.768, 5.078, 9.938], [9.918, 7.461, 12.548], [10.499, 6.681, 5.892], [5.989, 3.708, 5.169], [3.855, 3.244, 9.867], [1.395, 7.626, 10.806], [3.377, 1.341, 7.109], [0.799, 9.64, 12.4], [1.363, 6.176, 6.632], [10.07, 10.594, 12.067], [5.959, 2.256, 5.919], [8.636, 10.1, 12.659], [1.162, 3.162, 6.995], [6.44, 9.789, 6.877], [8.689, 5.226, 12.416], [1.213, 6.292, 9.88], [9.875, 0.135, 10.463], [8.837, 1.728, 7.139], [5.156, 6.067, 5.799], [8.263, 9.516, 8.695], [6.666, 4.734, 7.539], [5.213, 7.354, 8.997], [9.091, 4.816, 10.866], [4.788, 8.552, 5.253], [3.89, 2.562, 15.859], [4.8, 5.859, 9.573], [4.737, 2.256, 7.019], [7.258, 0.546, 10.675], [1.644, 3.34, 8.55], [6.424, 5.077, 5.945], [7.167, 0.191, 12.251], [5.856, 10.498, 16.957], [0.954, 4.021, 12.685], [9.619, 3.289, 10.917], [8.926, 6.031, 7.81], [8.643, 1.626, 8.747], [3.774, 10.405, 6.525], [4.71, 5.665, 13.22], [8.512, 6.786, 12.927], [4.245, 7.67, 7.756], [7.83, 5.786, 5.444], [5.326, 8.322, 10.27], [1.404, 4.589, 6.308], [1.86, 7.62, 13.553], [0.921, 8.023, 12.333], [8.938, 6.659, 6.299], [8.978, 0.225, 6.527], [10.395, 1.559, 12.702], [2.813, 1.052, 8.606], [10.257, 5.725, 10.242], [2.496, 2.387, 9.534], [1.598, 2.139, 10.841], [3.893, 4.789, 10.388], [7.365, 7.394, 11.919], [8.029, 9.513, 7.085], [4.323, 10.314, 19.149], [9.586, 2.132, 22.435], [4.338, 9.965, 21.334], [0.84, 8.526, 22.859], [6.087, 2.13, 22.436], [4.171, 3.723, 17.592], [9.586, 7.381, 22.434], [9.337, 9.431, 16.957], [2.588, 8.849, 21.042], [7.836, 9.968, 21.337], [2.588, 7.378, 22.431], [4.324, 4.984, 19.214], [0.834, 6.086, 22.801], [0.837, 4.715, 21.333], [9.492, 5.63, 18.67], [7.832, 6.088, 22.808], [2.509, 0.687, 18.62], [2.788, 2.576, 18.382], [7.838, 3.28, 22.861], [8.331, 7.04, 18.022], [6.088, 3.601, 21.046], [0.84, 10.157, 19.218], [7.838, 8.53, 22.862], [4.336, 8.527, 22.86], [7.836, 4.718, 21.336], [6.014, 5.239, 13.994], [8.086, 8.101, 16.132], [6.236, 0.744, 18.74], [6.254, 7.727, 16.979], [2.587, 3.598, 21.04], [4.335, 3.277, 22.86], [4.356, 8.821, 17.133], [7.832, 0.839, 22.81], [9.575, 0.879, 20.85], [3.033, 1.993, 13.454], [9.338, 4.252, 17.288], [0.84, 3.277, 22.859], [2.583, 0.874, 20.849], [2.751, 6.358, 18.668], [7.181, 9.374, 14.962], [2.988, 5.259, 16.977], [7.493, 3.46, 17.412], [0.349, 1.365, 17.327], [0.635, 5.995, 15.634], [4.745, 10.709, 14.579], [0.838, 9.965, 21.333], [9.586, 8.853, 21.046], [6.082, 0.878, 20.85], [0.834, 0.836, 22.803], [4.337, 4.716, 21.333], [2.584, 6.124, 20.848], [7.741, 9.928, 19.264], [4.529, 7.504, 18.765], [6.087, 7.378, 22.435], [6.081, 6.127, 20.848], [6.238, 6.391, 18.59], [3.107, 10.557, 16.802], [6.003, 5.002, 17.155], [4.338, 0.836, 22.805], [8.934, 1.048, 15.182], [6.088, 8.851, 21.046], [8.111, 1.635, 18.088], [9.575, 6.128, 20.849], [6.776, 0.784, 15.218], [9.484, 10.618, 18.478], [9.587, 3.602, 21.046], [2.587, 2.129, 22.433], [2.353, 6.784, 15.317], [4.337, 6.085, 22.804], [0.463, 3.132, 15.222], [7.699, 4.805, 19.233], [2.427, 7.825, 17.343], [6.81, 3.571, 13.892], [5.684, 6.161, 15.619], [0.763, 4.469, 16.647], [5.198, 8.84, 14.146], [3.308, 1.174, 14.929], [6.787, 1.386, 13.256], [0.09, 1.485, 15.548], [4.196, 7.925, 15.422], [1.457, 0.478, 14.906], [8.298, 6.899, 14.524], [6.953, 2.767, 15.671], [6.005, 9.542, 12.42], [10.617, 4.916, 14.103], [3.405, 5.452, 14.166], [0.944, 5.367, 19.067], [2.707, 3.946, 13.143], [5.748, 2.63, 18.326]]}, "run_times": ["melt and quench of 2 cells with the learned potential PET-MAD, 64 runs (161 atoms): 2,026 to 5,312 s each on 4 vCPUs (AMD EPYC, Intel Xeon).", "r²SCAN relaxation, 128 runs (161 atoms): 101 to 1,311 s each on 16 vCPUs (AMD EPYC, Intel Xeon).", "HSE06 single point, 4 runs (161 atoms): 416 to 1,036 s each on 16 vCPUs (AMD EPYC, Intel Xeon)."]}